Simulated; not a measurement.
{"formula": "Tl2HgF4", "space_group": "Cmmm", "property": "spin–orbit splittings at the band edges", "method": {"name": "r²SCAN with spin–orbit coupling", "program": "dft", "known_error": "In our tests on 11 semiconductors with no atom heavier than tellurium, r²SCAN's split-off energies were typically 5% under the measured ones (in Carrier and Wei, arXiv:cond-mat/0403409), while its gaps are usually too narrow, and its spin splittings have had only one test against measurement (Sakano et al., arXiv:1205.3005)."}, "notes": ["The bands, and so the gap, were made self-consistent with spin–orbit coupling, with no atom moved.", "The crystal has an inversion, which with time reversal keeps every level twofold, so no band's spins are split.", "Coordinates of k are in the reciprocal axes of the conventional cell.", "The remaining notes are on the crystal's structure and ground state.", "Without spin–orbit coupling, the gap in r²SCAN of a halide of Tl or Pb is typically about 10% too narrow."], "structure": {"cell": {"a": 8.158, "b": 10.66, "c": 3.718}, "sites": [["Tl", "4e", 0.25, 0.25, 0], ["Hg", "2c", 0.5, 0, 0.5], ["F", "4g", 0.32, 0, 0], ["F", "4j", 0, 0.2886, 0.5]], "relaxed_in": "r²SCAN", "starting_structure": "a calculated one, made by putting other elements into a structure from the Materials Project or the Crystallography Open Database and relaxing it with the learned potential PET-OMat"}, "values": {"r²SCAN_gap_without_the_coupling_eV": 2.16, "r²SCAN_gap_with_the_coupling_eV": 2.12, "valence_top_at": "zone-boundary point k = (0, 1, 0.5)", "conduction_bottom_at": "zone-boundary point k = (0, 1, 0)", "valence_spin_splitting_meV": 0, "valence_spin_splitting_coefficient_α_eV_Å": 0, "conduction_spin_splitting_meV": 0, "conduction_spin_splitting_coefficient_α_eV_Å": 0}, "ground_state": {"method": "r²SCAN", "program": "dft", "energy_above_hull_meV_per_atom": 76, "magnetic_order": "none"}, "notes_on_the_results": {"notes": ["Without the coupling, neither edge is a threefold level that lies clear of the other bands, so no split-off energy is given."]}, "run_times": {"this_property": ["r²SCAN+SOC single point with band energies (7 atoms, 54 k-points, with a search for the band edges over many further k-points): 5 s on 16 vCPUs (AMD EPYC)."]}}